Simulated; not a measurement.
{"formula": "FeAlTeO6", "space_group": "P-31c", "property": "relaxed structure and formation energy", "method": {"name": "r²SCAN+U (U = 2.5 eV on Fe)", "program": "dft", "known_error": "On oxides and halides with a U in our tests, it missed measured formation enthalpies by 0.03 eV per atom and volumes by 1% on average. Its competing phases and elements may have used one too. Put on one zero, their energies agreed within 0.13 meV per atom in nine of ten, but about one magnetic run in fifty ended in another state."}, "notes": ["A learned potential took the relaxation's first steps, and DFT finished it. No distortion of lower symmetry was looked for, except any that an order of spins or orbitals brings, so the crystal may be unstable against one.", "The values with spin–orbit coupling rest on a further run, with no atom moved and the spins started along c. All the others leave it out.", "The hull is built from a list of measured and predicted phases of these elements, in the same method. Most of those were relaxed by a learned potential and then loosely by DFT, which in a few left the potential's cell as it was.", "The energies of the metals with a U, and of O₂, F₂ and Cl₂, each have a shift that is fitted to measured formation enthalpies.", "The formation energy is relative to Fe's fitted energy, fcc Al, trigonal Te and O₂'s fitted energy.", "Our list of phases has no other structure of this formula, so none was compared.", "In our tests on oxides, the gap in r²SCAN with a U missed measured ones by 0.5 eV on average, and was about as often too wide as too narrow.", "r²SCAN+U can choose the wrong magnetic order, or give one to a crystal that really has none."], "structure": {"cell": {"a": 4.926, "c": 8.771}, "sites": [["Fe", "2b", 0, 0, 0], ["Al", "2c", "1/3", "2/3", 0.25], ["Te", "2d", "2/3", "1/3", 0.25], ["O", "12i", 0.0036, 0.3493, 0.1323]], "relaxed_in": "r²SCAN+U (U = 2.5 eV on Fe)", "before_relaxation": {"source": "a calculated one from the Alexandria database", "space_group": "P-31c", "cell": {"a": 4.979, "c": 8.874}, "sites": [["Fe", "2b", 0, 0, 0], ["Al", "2c", "1/3", "2/3", 0.25], ["Te", "2d", "2/3", "1/3", 0.25], ["O", "12i", 0.0048, 0.3498, 0.1321]]}}, "values": {"formation_energy_eV_per_atom": -1.922, "energy_above_hull_meV_per_atom": 70, "band_gap_eV": 2.4, "gap_is_direct": true, "least_direct_gap_eV": 2.4, "density_g_per_cm3": 5.52, "volume_Å3_per_atom": 10.24, "magnetic_order": "antiferromagnetic", "kind_of_order_is_decided_in_this_method": true, "net_moment_μB_per_formula_unit": 0.0, "formation_energy_with_spin_orbit_eV_per_atom": -1.915, "band_gap_with_spin_orbit_eV": 2.4, "dimensions_of_bonding": 3, "is_polar": false, "nearest_neighbours_Å": {"Al–O": 1.9, "Te–O": 1.92, "Fe–O": 2.07}, "neighbours": {"Fe": "6 O at 2.07 Å [FeO₆ octahedron]", "Al": "6 O at 1.90 Å [AlO₆ octahedron, angles 84 to 93°]", "Te": "6 O at 1.92 Å [TeO₆ octahedron, angles 83 to 94°]", "O": "1 Al at 1.90 Å, 1 Te at 1.92 Å and 1 Fe at 2.07 Å"}, "shortest_distances_of_other_pairs_Å": {"Fe–Al": 3.59}, "lowest_mixture_of_other_formulas": [{"formula": "Al2TeO6", "space_group": "P4_2/mnm", "share_of_atoms": 0.5, "formation_energy_eV_per_atom": -2.479, "structure_is_by_analogy": true}, {"formula": "Fe2TeO6", "space_group": "P4_2/mnm", "share_of_atoms": 0.5, "formation_energy_eV_per_atom": -1.507, "structure_is_from": "the Materials Project"}], "energy_above_that_mixture_meV_per_atom": 70}, "notes_on_the_results": {"notes": ["Through its 6 O, Fe shares corners with 6 Al and 6 Te. Through its 6 O, Al shares edges with 3 Te, and corners with 6 Fe. Through its 6 O, Te shares edges with 3 Al, and corners with 6 Fe.", "The relaxed crystal is itself among the listed phases, one from Alexandria.", "Occupations of the d shells' natural orbitals, out of 1 for each spin, with U = 2.5 eV on Fe: Fe, majority 1.00 × 3, 0.99 × 2 and minority 0.23 × 2, 0.10, 0.06 × 2.", "The band gap is direct, at L."]}, "run_times": {"relaxation_and_ground_state": ["The learned potential PET-OMat, first guess at the structure, which DFT may not use (18 atoms): 7 s on 4 vCPUs (Intel Xeon).", "r²SCAN+U single point, 10 runs (18 atoms): from 7 s (75 k-points, spin-polarised) to 36 s (320 k-points, spin-polarised) on 4 vCPUs, summing to 2.6 min.", "r²SCAN+U single point, 5 runs (spin-polarised, light settings): from 11 s (36 atoms, 54 k-points) to 27 s (72 atoms, 24 k-points) on 16 vCPUs (AMD EPYC), summing to 79 s.", "r²SCAN+U relaxation (18 atoms, 75 k-points, spin-polarised, 5 steps): 10 s on 4 vCPUs (Intel Xeon 6975P-C).", "r²SCAN+U single point with band energies (18 atoms, 320 k-points, bands at 101 k-points, spin-polarised): 3 s on one H100 GPU.", "r²SCAN+U single point with band energies, 2 runs (18 atoms, spin-polarised): 13 s (48 k-points, bands at 14 k-points) and 39 s (320 k-points, bands at 94 k-points) on 4 vCPUs (Intel Xeon 6975P-C).", "r²SCAN+U+SOC single point with band energies (18 atoms, 48 k-points, bands at 14 k-points): 30 s on 16 vCPUs (AMD EPYC).", "Together these used 44 vCPU-minutes and 3 s of an H100."]}}